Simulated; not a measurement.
{"formula": "C15H11NOS2", "space_group": "P-1", "property": "band gap", "method": {"name": "HSE06, without phonons or spin–orbit coupling, but for the values that name the coupling", "program": "dft", "known_error": ""}, "notes": ["HSE06's band edges were sought on its k-mesh, at points where the ground state's bands lie at or near their edges, and where its own levels pointed to a narrower gap. So a place that symmetry doesn't fix is usually taken from those bands, and is only rough.", "Coordinates of k are in the reciprocal axes of the conventional cell."], "structure": {"cell": {"a": 5.542, "b": 9.475, "c": 12.05, "alpha": 85.32, "beta": 88.01, "gamma": 85.29}, "sites": [["C", "2i", 0.0169, 0.201, 0.4017], ["C", "2i", 0.0219, 0.3331, 0.4615], ["C", "2i", 0.0248, 0.9485, 0.2957], ["C", "2i", 0.1744, 0.0099, 0.6374], ["C", "2i", 0.1777, 0.8839, 0.5856], ["C", "2i", 0.2135, 0.1583, 0.3331], ["C", "2i", 0.2181, 0.0342, 0.2796], ["C", "2i", 0.2845, 0.3256, 0.0166], ["C", "2i", 0.2703, 0.7599, 0.877], ["C", "2i", 0.3, 0.6996, 0.2731], ["C", "2i", 0.3626, 0.4026, 0.1013], ["C", "2i", 0.3652, 0.569, 0.2172], ["C", "2i", 0.3511, 0.8341, 0.9608], ["C", "2i", 0.4295, 0.2084, 0.9866], ["C", "2i", 0.414, 0.6407, 0.8469], ["H", "2i", 0.0936, 0.4187, 0.4071], ["H", "2i", 0.14, 0.3144, 0.5332], ["H", "2i", 0.1583, 0.6307, 0.5083], ["H", "2i", 0.1162, 0.3599, 0.9755], ["H", "2i", 0.1006, 0.7923, 0.837], ["H", "2i", 0.3246, 0.0766, 0.6253], ["H", "2i", 0.2409, 0.9257, 0.9876], ["H", "2i", 0.3304, 0.8531, 0.5316], ["H", "2i", 0.3656, 0.2235, 0.3216], ["H", "2i", 0.3712, 0.0041, 0.2257], ["H", "2i", 0.3745, 0.149, 0.9199], ["O", "2i", 0.4282, 0.7388, 0.3425], ["N", "2i", 0.2423, 0.5216, 0.1401], ["S", "2i", 0.0248, 0.7914, 0.2261], ["S", "2i", 0.3613, 0.5261, 0.7483]], "relaxed_in": "r²SCAN+rVV10", "starting_structure": "a measured one from the Crystallography Open Database"}, "values": {"band_gap_eV": 3.04, "gap_type": "indirect, but nearly direct", "valence_top_at": "near k = (0.42, 0.17, 0.25)", "conduction_bottom_at": "zone-boundary point k = (0.5, 0.5, 0.5)", "least_direct_gap_eV": 3.06, "least_direct_gap_at": "near k = (0.5, 0.33, 0.23)", "band_gap_with_spin_orbit_eV": 3.04}, "ground_state": {"method": "r²SCAN+rVV10", "program": "dft", "energy_above_hull_meV_per_atom": 196, "band_gap_eV": 2.34, "magnetic_order": "none"}, "notes_on_the_results": {"notes": ["At their nearest, the two edges' k-points lie 0.26 Å⁻¹ apart.", "Spin–orbit coupling doesn't change the gap in r²SCAN on this structure, and so is taken not to change HSE06's.", "The remaining notes are on the crystal's structure and ground state.", "Its volume ends 8% smaller than in the measured structure from which it began. The calculation leaves out thermal and zero-point expansion."]}, "run_times": {"this_property": ["HSE06 single point with band energies (60 atoms, 16 k-points, bands at 6 k-points): 82 s on 32 vCPUs (Intel Xeon).", "r²SCAN single point, 2 runs (60 atoms): 11 s (16 k-points) and 36 s (64 k-points) on 16 vCPUs (Intel Xeon).", "r²SCAN single point with band energies, 2 runs (60 atoms, 16 k-points): 30 s (bands at 51 k-points) and 36 s (bands at 81 k-points) on 16 vCPUs (Intel Xeon).", "r²SCAN+SOC single point with band energies (60 atoms, 16 k-points, with a search for the band edges over many further k-points): 43 s on 16 vCPUs (Intel Xeon).", "Together these used 85 vCPU-minutes.", "Of these, the runs added for a study of the band edges with spin–orbit coupling (methods run: r²SCAN, r²SCAN+SOC) used 42 vCPU-minutes.", "A calculation may also rest on runs that weren't added for it."]}}